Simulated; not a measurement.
{"formula": "BaInCl3", "space_group": "P2_1/m", "property": "electric field gradients and quadrupole couplings", "method": {"name": "r²SCAN+rVV10", "program": "dft", "known_error": "In our tests on 74 crystals, 83 quadrupole couplings of various elements lay typically 10% from the measured ones, and within 25% four times in five, though small ones can be far off."}, "notes": ["The gradients are for atoms at rest. Vzz is the tensor's principal value of largest size. A coupling is the size of eQVzz/h, for the isotope's tabulated quadrupole moment Q (Stone, IAEA, INDC(NDS)-0833, 2021). A site's number counts its element's sites in the structure's order.", "Spin–orbit coupling is left out, which can move the gradients at and beside In. In our tests it moved some heavy elements' by next to nothing, and Bi's in Bi₂Se₃ by over half.", "The remaining notes are on the crystal's structure and ground state.", "The gap of a halide in r²SCAN+rVV10 is typically 25 to 35% too narrow, by our tests."], "caution": "Some of these results are doubtful; see the notes after them.", "structure": {"cell": {"a": 8.56, "b": 4.348, "c": 9.195, "beta": 112.76}, "sites": [["Ba", "2e", 0.0136, 0.25, 0.2499], ["In", "2e", 0.5333, 0.25, 0.2822], ["Cl", "2e", 0.1729, 0.25, 0.9975], ["Cl", "2e", 0.1684, 0.25, 0.6188], ["Cl", "2e", 0.6861, 0.25, 0.6354]], "relaxed_in": "r²SCAN+rVV10", "starting_structure": "a calculated one from the Alexandria database"}, "values": {"sites": {"Ba": {"Vzz_1e21_V_per_m2": -6.37, "asymmetry": 0.85, "isotope": "137Ba", "quadrupole_coupling_size_MHz": 36.3, "highest_NQR_line_MHz": 20.2}, "In": {"Vzz_1e21_V_per_m2": -2.57, "asymmetry": 0.61, "isotope": "115In", "quadrupole_coupling_size_MHz": 47.9, "highest_NQR_line_MHz": 7.75}, "Cl1": {"Vzz_1e21_V_per_m2": 2.07, "asymmetry": 0.46, "Vzz_axis": "at 45° to its shortest bond (to Ba)", "isotope": "35Cl", "quadrupole_coupling_size_MHz": 4.08, "highest_NQR_line_MHz": 2.11}, "Cl2": {"Vzz_1e21_V_per_m2": -2.17, "asymmetry": 0.0, "Vzz_axis": "towards a neighbouring Ba", "isotope": "35Cl", "quadrupole_coupling_size_MHz": 4.28, "highest_NQR_line_MHz": 2.14}, "Cl3": {"Vzz_1e21_V_per_m2": -1.28, "asymmetry": 0.02, "Vzz_axis": "along c", "isotope": "35Cl", "quadrupole_coupling_size_MHz": 2.53, "highest_NQR_line_MHz": 1.26}}}, "ground_state": {"method": "r²SCAN+rVV10", "program": "dft", "energy_above_hull_meV_per_atom": 60, "magnetic_order": "none"}, "notes_on_the_results": {"notes": ["By Löwdin's projections, Cl1's p orbital along the axis of Vzz holds 1.80 electrons, and the two across it 1.85 each on average; Cl2's p orbital along the axis of Vzz holds 1.84 electrons, and the two across it 1.81 each on average; Cl3's p orbital along the axis of Vzz holds 1.82 electrons, and the two across it 1.81 each on average. These counts move charge from anions to cations, so they compare only between sites with like neighbours, and to about 0.03 electron. In our tests an imbalance of under 0.2 electron followed the gradient poorly.", "Where the asymmetry is near 1, Vzz's sign and axis say little."]}, "run_times": {"this_property": ["r²SCAN+rVV10 single point with electric field gradients (10 atoms, 120 k-points): 7 s on 16 vCPUs (Intel Xeon).", "r²SCAN+rVV10 single point (10 atoms, 120 k-points): 5 s on 16 vCPUs (AMD EPYC).", "Together these used 3.2 vCPU-minutes."]}}